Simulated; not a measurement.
{"formula": "Sc4PdAg", "space_group": "F-43m", "property": "plasma frequency and Fermi velocity", "method": {"name": "r²SCAN", "program": "The DFT code and BoltzTraP2 26.3.1", "known_error": "In our tests on 28 metals, its plasma frequencies missed the measured ones by 13% in the median and were mostly too high, most of all in the magnets Fe and FeSn, at 1.7 and 2.6 times the measured."}, "notes": ["BoltzTraP2 interpolated the bands from 286 irreducible k-points. The sums over the Fermi surface are at 300 K, without spin–orbit coupling. The plasma frequency is Drude's, unscreened. All electrons are taken to have one mean free path λ, which isn't calculated. Correlations that make electrons heavier are left out."], "values": {"plasma_frequency_eV": 1.49, "rms_fermi_velocity_1e5_m_per_s": 1.31, "resistivity_times_mean_free_path_1e-16_ohm_m2": 33.5}, "structure": {"cell": {"a": 12.62}, "sites": [["Sc", "16e", 0.1148, 0.1148, 0.1148], ["Sc", "24f", 0.3154, 0, 0], ["Sc", "24g", 0.5655, 0.25, 0.25], ["Pd", "16e", 0.9018, 0.9018, 0.9018], ["Ag", "16e", 0.3342, 0.3342, 0.3342]], "relaxed_in": "r²SCAN", "starting_structure": "a calculated one from the Alexandria database"}, "ground_state": {"method": "r²SCAN", "program": "dft", "energy_above_hull_meV_per_atom": 0, "magnetic_order": "none"}, "notes_on_the_results": {"notes": ["On their own k-mesh, these sums have 1.03 states per eV and atom at the Fermi level."]}, "run_times": {"this_property": ["r²SCAN single point with band energies, 9 runs (24 atoms, 5×5×5 k-mesh): from 24 s (bands at 16 k-points) to 8.6 min (bands at 320 k-points) on 16 vCPUs (Intel Xeon), summing to 33 min.", "BoltzTraP2, band interpolation and Boltzmann transport, 5 runs (24 atoms, 13 bands): from 3 s (16 irreducible k-points) to 8 s (286 irreducible k-points) on 4 vCPUs, summing to 23 s.", "Together these used 8.9 vCPU-hours."]}}